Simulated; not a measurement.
{"material": "amorphous SiO₂/largely crystalline HfO₂ with an oxide layer of La, at 10.9×10¹⁴ cations/cm²", "family": "thinner and thicker dipole layers between amorphous silica and largely crystalline hafnia", "design": {"dopant": "La", "codopant": null, "share": 50, "cations": 12}, "added_cations_1e14_per_cm2": {"La": 10.88}, "method": "Learned potentials made this structure. NEP89 quenched the two films, and PET-MAD relaxed them, and then, with every mass set to 25 u, melted the middle of the stack at 5000 K, held it at 3200 K for 4.5 ps, cooled it to 1400 K in 9 ps and then to 100 K, and relaxed it. r²SCAN at 500 eV (PAW, Γ point, dipole correction) then relaxed it for up to 12 steps, towards 0.12 eV/Å. Atoms tagged 0 stayed where the potentials put them, and those tagged 2 moved as one body. The undoped stacks' and crystalline oxides' values were calculated beforehand in the DFT code, with the same PAW files. A threshold shift is the vacuum step of a blank, which is the same stack with a layer of HfO₂, less this stack's. The blank's layer has as many cations as this one. What HSE06 adds to the blank is taken from a blank with eight. No cell was tested for whether bonds still join the silica to the hafnia.", "check_against_measurements": "At this dose the method failed its check. With La, Al and Y, mean shifts from the blank were 0.37 V off, where predicting no shift gives 0.29, though the three came out in the measured order. From the stack with no layer, which wasn't the check's zero, they were 0.20 V off. The measured values were interpolated or scaled from other doses, and the other elements and quantities are unchecked at this one. Measured with La alone, in other stacks: −55 mV for each 10¹⁴/cm² (Suarez-Segovia et al., IEEE Electron Device Letters), and −0.35 V from a cap of unknown dose (Sato et al., VLSI Symposium 2008).", "limits": "There is no silicon channel, gate metal or fixed charge, and the layer was put at the interface by hand. The potentials have no explicit long-range electrostatics. PET-MAD's energies favour large dipoles more than r²SCAN's do, so it probably exaggerates differences between layers. The slab's free faces can set its gap. The melt's height is fixed by an assumed volume for each oxide, which the added thickness mostly repeats.", "note": "This is one small glass. Its step scatters from glass to glass by 0.6 to 1.2 V, depending on the layer, so only the mean of many is a prediction. A state's shares are as the DFT code divides it among the atoms, and another division would give other shares.", "zero_of_the_shifts": "The blank only adds HfO₂ to HfO₂, which should shift nothing, yet its vacuum step lies 0.41 ± 0.05 V from that of the stack with no layer, for an unknown cause. So the zero of these shifts is unsure by about that much, and those from the blank were mostly more negative than the measured ones.", "threshold_shift_of_all_cells_V": {"mean": -0.911, "standard_error": 0.063, "cells": 128, "mean_from_the_stack_with_no_layer": -0.501}, "r2SCAN": {"vacuum_step_hafnia_less_silica_eV": -2.403, "slab_gap_eV": 3.716, "highest_filled_state_shares": {"Si": 0.01, "O": 0.92, "Hf": 0.02, "La": 0.06}, "lowest_empty_state_shares": {"Si": 0.0, "O": 0.39, "Hf": 0.61, "La": 0.0}, "threshold_shift_V": 0.474, "largest_force_left_eV_per_angstrom": 0.454, "dopants": {"La": {"effective_coordination_number": 5.58, "oxygen_bond_angstrom": 2.436, "share_of_its_oxygens_on_Si": 0.44, "share_of_its_oxygens_on_Hf": 0.49}}, "Si_O_Si_bridges": 42, "oxygens_on_one_Si": 13, "O_O_bonds": 0}, "structure_from_the_learned_potentials": {"cell_angstrom": [10.5, 10.5, 31.0], "elements": "Si Si O O Si O O Si O Si Si Si O O O O Si Si O O O O Si O O O O O Si O Si O O O O O Si O Si O Si O O O O O O O O O Si O Si Si Si Si O Si O O O O O Si Si O O O O O O Si O Hf O Hf O O O O O O O O O Hf O Hf Hf O O O O O O Hf Hf O Hf Hf O O O O O O Hf Hf O Hf Hf Hf O O Hf O Hf O O Hf O Hf O O Hf Hf O Hf O O O O O O Hf O O O O Hf O Hf O O O La O O O O La La O O La La O O O La O La La La O O O La O La O La O O", "tags": "011000010001101000101101010110100101011010111000000101110001111011010101222121111121211212211212111121122221112122212222222212112221112211221111111111111111111111111111111111", "positions_angstrom": [[4.136, 7.156, 6.341], [5.949, 8.612, 11.436], [5.324, 2.139, 9.773], [8.192, 3.64, 8.659], [0.783, 10.255, 5.993], [3.46, 0.611, 9.025], [5.888, 6.121, 8.559], [5.869, 3.742, 11.873], [10.328, 5.417, 7.938], [1.398, 2.364, 6.486], [1.23, 7.497, 5.912], [5.771, 4.018, 14.945], [1.021, 4.674, 11.96], [1.045, 3.868, 6.062], [2.746, 2.676, 10.193], [9.166, 0.664, 8.858], [3.33, 0.616, 7.417], [4.938, 7.411, 8.956], [1.776, 7.217, 12.468], [4.761, 0.127, 6.878], [8.257, 8.755, 17.076], [9.822, 9.281, 11.578], [5.347, 4.935, 7.537], [9.751, 6.675, 11.736], [4.253, 4.158, 8.446], [5.799, 2.446, 15.308], [7.31, 9.97, 7.094], [1.208, 6.427, 9.973], [9.116, 8.024, 10.914], [4.71, 5.647, 6.222], [8.394, 3.25, 10.324], [0.608, 2.029, 7.867], [0.932, 1.259, 5.357], [1.022, 0.676, 10.133], [3.703, 7.352, 7.9], [4.494, 4.239, 11.172], [5.804, 9.42, 7.162], [2.956, 0.436, 11.814], [10.465, 3.619, 12.659], [8.168, 1.87, 6.712], [10.455, 1.542, 9.255], [9.794, 10.191, 6.589], [5.412, 8.513, 12.942], [6.002, 10.22, 11.024], [6.112, 4.442, 13.323], [0.265, 6.257, 5.468], [1.03, 7.616, 7.541], [5.348, 8.243, 6.094], [2.071, 10.156, 7.011], [5.714, 8.797, 8.666], [7.937, 3.423, 7.086], [10.012, 2.801, 10.12], [8.584, 0.428, 7.336], [2.604, 1.041, 10.362], [4.176, 3.326, 9.828], [0.896, 6.25, 11.565], [6.418, 3.913, 6.909], [10.377, 4.962, 6.375], [2.784, 7.264, 5.484], [4.88, 7.618, 10.585], [2.516, 6.685, 15.697], [7.736, 1.746, 10.633], [0.559, 2.189, 13.106], [0.256, 6.779, 8.706], [6.222, 1.304, 10.86], [7.487, 7.973, 11.225], [2.973, 2.084, 6.788], [9.503, 7.644, 9.359], [0.846, 8.879, 5.142], [10.086, 4.414, 14.093], [8.918, 4.305, 6.131], [8.291, 8.946, 15.391], [3.686, 0.412, 25.794], [10.306, 7.41, 24.331], [6.172, 2.16, 24.031], [8.829, 2.034, 21.636], [6.17, 5.659, 24.038], [7.104, 5.328, 20.737], [8.296, 7.364, 14.964], [2.789, 1.577, 15.433], [9.806, 1.795, 19.954], [10.201, 9.459, 20.023], [0.921, 9.158, 24.038], [7.769, 7.721, 21.251], [0.919, 5.66, 24.044], [3.341, 5.813, 21.709], [6.56, 0.376, 18.367], [2.393, 2.161, 25.423], [6.11, 0.534, 20.316], [8.935, 3.909, 25.799], [8.896, 2.165, 23.835], [6.81, 9.717, 15.35], [6.412, 7.357, 18.435], [3.648, 2.167, 23.839], [2.813, 9.217, 14.494], [10.306, 3.91, 24.328], [3.492, 2.023, 21.801], [1.429, 1.112, 18.499], [2.798, 8.469, 16.523], [1.084, 0.555, 20.482], [6.171, 9.159, 24.035], [4.893, 7.358, 22.171], [9.641, 3.937, 21.924], [3.647, 9.158, 23.842], [3.684, 3.909, 25.797], [8.893, 5.659, 23.842], [2.392, 5.658, 25.427], [6.023, 7.24, 20.416], [5.236, 9.162, 20.272], [9.114, 9.158, 21.694], [2.392, 9.158, 25.426], [3.579, 9.224, 21.662], [8.935, 0.412, 25.789], [8.933, 7.41, 25.801], [7.641, 9.158, 25.424], [2.414, 7.584, 21.711], [10.309, 0.41, 24.322], [6.494, 3.908, 25.849], [3.643, 5.659, 23.841], [7.643, 2.161, 25.419], [3.683, 7.409, 25.796], [5.059, 0.41, 24.324], [6.496, 0.412, 25.849], [1.243, 3.908, 25.855], [5.73, 3.909, 20.216], [7.641, 5.658, 25.426], [7.081, 2.48, 20.727], [6.004, 9.053, 17.153], [1.246, 0.411, 25.849], [1.243, 7.412, 25.858], [6.493, 7.41, 25.851], [4.94, 7.681, 16.16], [7.727, 0.13, 21.418], [10.162, 0.465, 22.209], [5.055, 3.909, 24.323], [8.895, 9.156, 23.841], [4.596, 2.003, 20.047], [1.86, 2.47, 20.817], [0.921, 2.162, 24.035], [5.056, 7.408, 24.325], [4.918, 0.461, 22.154], [8.955, 5.853, 21.488], [4.251, 10.087, 16.856], [4.515, 3.897, 22.053], [1.008, 8.75, 17.338], [1.004, 3.061, 15.546], [4.39, 4.781, 15.153], [4.615, 5.712, 20.09], [10.127, 7.405, 22.198], [9.045, 4.214, 17.784], [8.258, 5.678, 13.43], [8.249, 6.232, 17.416], [7.02, 4.195, 10.845], [1.91, 5.28, 20.504], [0.526, 3.796, 19.278], [0.827, 10.19, 12.993], [7.099, 4.69, 15.662], [5.768, 2.12, 12.251], [2.231, 3.8, 17.546], [1.263, 7.572, 19.585], [2.476, 9.628, 20.009], [3.699, 6.947, 13.785], [7.627, 2.592, 17.057], [4.438, 0.344, 14.252], [3.148, 7.435, 18.272], [2.366, 0.347, 22.138], [5.736, 3.822, 18.255], [3.494, 1.697, 17.693], [9.729, 6.059, 19.684], [4.015, 5.582, 17.383], [8.998, 3.777, 11.946], [10.062, 10.416, 17.527], [9.584, 9.771, 14.928], [9.759, 1.901, 16.42]]}, "structure_after_r2SCAN": {"cell_angstrom": [10.5, 10.5, 31.0], "elements": "Si Si O O Si O O Si O Si Si Si O O O O Si Si O O O O Si O O O O O Si O Si O O O O O Si O Si O Si O O O O O O O O O Si O Si Si Si Si O Si O O O O O Si Si O O O O O O Si O Hf O Hf O O O O O O O O O Hf O Hf Hf O O O O O O Hf Hf O Hf Hf O O O O O O Hf Hf O Hf Hf Hf O O Hf O Hf O O Hf O Hf O O Hf Hf O Hf O O O O O O Hf O O O O Hf O Hf O O O La O O O O La La O O La La O O O La O La La La O O O La O La O La O O", "tags": "011000010001101000101101010110100101011010111000000101110001111011010101222121111121211212211212111121122221112122212222222212112221112211221111111111111111111111111111111111", "positions_angstrom": [[4.136, 7.156, 6.341], [6.027, 8.602, 11.367], [5.236, 2.127, 9.848], [8.192, 3.64, 8.659], [0.783, 10.255, 5.993], [3.46, 0.611, 9.025], [5.888, 6.121, 8.559], [5.773, 3.844, 11.808], [10.328, 5.417, 7.938], [1.398, 2.364, 6.486], [1.23, 7.497, 5.912], [5.633, 4.627, 14.814], [1.021, 4.899, 11.982], [1.045, 3.868, 6.062], [2.633, 2.75, 10.013], [9.166, 0.664, 8.858], [3.33, 0.616, 7.417], [4.938, 7.411, 8.956], [1.798, 7.483, 12.35], [4.761, 0.127, 6.878], [8.151, 9.331, 16.761], [9.693, 9.528, 11.412], [5.347, 4.935, 7.537], [9.803, 6.929, 11.666], [4.253, 4.158, 8.446], [5.504, 3.132, 15.417], [7.31, 9.97, 7.094], [1.238, 6.49, 9.942], [9.152, 8.196, 10.764], [4.71, 5.647, 6.222], [8.342, 3.315, 10.308], [0.608, 2.029, 7.867], [0.932, 1.259, 5.357], [1.016, 0.703, 10.134], [3.703, 7.352, 7.9], [4.349, 4.243, 11.159], [5.804, 9.42, 7.162], [2.962, 0.756, 11.815], [10.297, 3.99, 12.593], [8.168, 1.87, 6.712], [10.433, 1.566, 9.254], [9.794, 10.191, 6.589], [5.764, 8.219, 12.878], [5.972, 10.246, 11.121], [5.971, 4.682, 13.176], [0.265, 6.257, 5.468], [1.03, 7.616, 7.541], [5.348, 8.243, 6.094], [2.071, 10.156, 7.011], [5.714, 8.797, 8.666], [7.937, 3.423, 7.086], [9.959, 2.776, 10.163], [8.584, 0.428, 7.336], [2.586, 1.141, 10.303], [4.109, 3.342, 9.807], [0.917, 6.454, 11.536], [6.418, 3.913, 6.909], [10.377, 4.962, 6.375], [2.784, 7.264, 5.484], [4.867, 7.663, 10.578], [2.403, 7.388, 15.653], [7.698, 1.799, 10.697], [0.308, 2.564, 13.131], [0.256, 6.779, 8.706], [6.185, 1.343, 10.93], [7.53, 8.006, 11.004], [2.973, 2.084, 6.788], [9.531, 7.723, 9.251], [0.846, 8.879, 5.142], [9.827, 4.896, 13.912], [8.918, 4.305, 6.131], [8.196, 9.465, 15.076], [3.678, 1.458, 25.485], [10.297, 8.455, 24.022], [6.164, 3.206, 23.721], [8.818, 3.063, 21.37], [6.161, 6.705, 23.729], [7.062, 6.352, 20.694], [8.249, 7.873, 14.72], [2.536, 2.34, 15.306], [9.822, 2.864, 19.736], [10.158, 10.452, 19.744], [0.912, 10.204, 23.729], [7.79, 8.758, 20.887], [0.91, 6.706, 23.735], [3.347, 6.844, 21.424], [6.714, 1.239, 18.092], [2.384, 3.206, 25.113], [6.154, 1.535, 19.984], [8.926, 4.954, 25.49], [8.887, 3.211, 23.526], [6.742, 10.26, 14.987], [6.323, 8.254, 18.194], [3.64, 3.213, 23.529], [2.654, 9.858, 14.317], [10.297, 4.956, 24.018], [3.536, 3.037, 21.45], [1.116, 1.977, 18.09], [2.702, 9.222, 16.314], [1.034, 1.566, 20.153], [6.162, 10.205, 23.726], [4.882, 8.406, 21.891], [9.666, 4.962, 21.693], [3.638, 10.204, 23.533], [3.675, 4.955, 25.488], [8.884, 6.705, 23.533], [2.383, 6.704, 25.118], [6.012, 8.252, 20.142], [5.239, 10.186, 19.997], [9.077, 10.182, 21.406], [2.383, 10.204, 25.117], [3.569, 10.275, 21.323], [8.926, 1.458, 25.48], [8.924, 8.455, 25.492], [7.632, 10.204, 25.114], [2.43, 8.638, 21.393], [10.3, 1.456, 24.013], [6.485, 4.954, 25.539], [3.635, 6.705, 23.532], [7.634, 3.206, 25.11], [3.675, 8.455, 25.486], [5.05, 1.456, 24.015], [6.487, 1.457, 25.539], [1.235, 4.954, 25.545], [5.803, 4.952, 19.975], [7.632, 6.704, 25.116], [7.143, 3.491, 20.371], [5.921, 9.785, 16.808], [1.237, 1.456, 25.54], [1.234, 8.458, 25.549], [6.484, 8.456, 25.542], [4.828, 8.398, 15.943], [7.714, 1.168, 21.169], [10.166, 1.489, 21.913], [5.046, 4.955, 24.014], [8.886, 10.202, 23.531], [4.694, 3.052, 19.678], [2.016, 3.381, 20.265], [0.912, 3.207, 23.726], [5.047, 8.453, 24.016], [4.928, 1.518, 21.834], [8.953, 6.865, 21.22], [4.192, 10.861, 16.596], [4.505, 4.907, 21.79], [0.928, 9.549, 17.12], [0.631, 3.759, 15.538], [4.345, 5.542, 14.987], [4.613, 6.689, 19.839], [10.127, 8.438, 21.89], [9.333, 4.974, 17.25], [7.986, 6.211, 13.147], [8.084, 6.837, 17.094], [6.87, 4.2, 10.716], [1.876, 6.282, 20.315], [0.521, 4.807, 19.004], [0.579, 10.654, 12.83], [7.035, 5.29, 15.36], [5.731, 2.236, 12.296], [2.233, 4.616, 17.373], [1.186, 8.531, 19.357], [2.504, 10.724, 19.647], [3.646, 7.523, 13.681], [7.526, 3.326, 16.899], [4.064, 1.203, 14.104], [3.086, 8.305, 18.128], [2.358, 1.396, 21.824], [6.199, 5.174, 18.069], [3.261, 2.404, 17.516], [9.65, 6.941, 19.387], [3.908, 6.38, 17.237], [8.928, 4.148, 11.721], [9.803, 11.054, 17.272], [9.505, 10.276, 14.64], [9.37, 2.432, 16.106]]}, "run_times": ["melt and quench of 2 cells with the learned potential PET-MAD, 64 runs (174 atoms): 2,395 to 6,739 s each on 4 vCPUs (AMD EPYC, Intel Xeon).", "r²SCAN relaxation, 128 runs (174 atoms): 139 to 1,175 s each on 16 vCPUs (AMD EPYC, Intel Xeon).", "HSE06 single point, 4 runs (174 atoms): 492 to 1,382 s each on 16 vCPUs (AMD EPYC, Intel Xeon)."]}